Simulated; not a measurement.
{"formula": "LiLa2NbO6", "space_group": "P2_1/c", "property": "band gap under pressure", "method": {"name": "r²SCAN, from cells of slightly less and more volume with the shape and atoms relaxed, at 0 K", "program": "dft", "known_error": "In our tests of r²SCAN on nine mostly stiff crystals without moments, the gap's dE/d ln V was on average 1.0 eV from the measured one and its dE/dP 7 meV per GPa, though a soft crystal's error per GPa can be many times that."}, "notes": ["The remaining notes are on the crystal's structure and ground state.", "In a wide-gap oxide of Ti, V, Nb, Ta, Mo or W, the gap in r²SCAN is typically 0 to 15% below the measured edge of absorption, by our tests."], "caution": "Some of these results are doubtful; see the notes after them.", "structure": {"cell": {"a": 5.62, "b": 5.776, "c": 9.712, "beta": 125.07}, "sites": [["Li", "2a", 0, 0, 0], ["La", "4e", 0.238, 0.0509, 0.7482], ["Nb", "2d", 0.5, 0, 0.5], ["O", "4e", 0.1677, 0.1901, 0.454], ["O", "4e", 0.2603, 0.7156, 0.4482], ["O", "4e", 0.3531, 0.0311, 0.2596]], "relaxed_in": "r²SCAN", "starting_structure": "a calculated one from the Open Quantum Materials Database"}, "values": {"gap_slope_with_pressure_meV_per_GPa": 6.3, "gap_slope_with_log_volume_eV": -0.63, "least_direct_gap_slope_with_log_volume_eV": -0.46, "hydrostatic_bulk_modulus_GPa": 101}, "ground_state": {"method": "r²SCAN", "program": "dft", "energy_above_hull_meV_per_atom": 5, "band_gap_eV": 3.95, "magnetic_order": "none"}, "notes_on_the_results": {"notes": ["With 2% less and more volume (steps of 0.02 in ln V), and the shape and atoms relaxed, the pressure changes by +2.10 and −1.95 GPa, which is a bulk modulus of 101 GPa. Each 1% of volume changes a by 0.22%, b by 0.50% and c by 0.24%, and the angles too.", "The r²SCAN gap changes by +13 meV when squeezed and by −12 meV when stretched, so dE/d ln V is −0.63 eV and dE/dP is 6.3 meV per GPa.", "The least direct gap changes by +10 meV when squeezed and by −8 meV when stretched, so its dE/d ln V is −0.46 eV and its dE/dP is 4.5 meV per GPa.", "A slope of under 1 eV in the volume is within the method's error, so even its sign is unsure."]}, "run_times": {"this_property": ["r²SCAN relaxation in a fixed cell, 7 runs (20 atoms, 150 k-points): from 17 s (3 steps) to 30 s (5 steps) on 16 vCPUs (AMD EPYC), summing to 2.8 min.", "r²SCAN single point with band energies, 3 runs (20 atoms, 36 k-points, bands at 61 k-points): 10 to 13 s each on 16 vCPUs (AMD EPYC), summing to 34 s.", "Together these used 54 vCPU-minutes."]}}